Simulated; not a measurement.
{"film": "Ni", "face": "Ni(111)", "precursor": "Ni(dmap)2", "co_reactants": ["(CH3)2NNH2"], "abbreviations": {"Hdmap": "1-dimethylamino-2-propanol, C5H13NO", "dmap": "1-dimethylamino-2-propoxide, C5H12NO"}, "about": "A calculated cycle of thermal atomic layer deposition (ALD), in growth on one face of the film itself, so it says nothing of nucleation on another material. Its values are calculated, and use a measurement only where they say so. The precursor and the process may never have been tried, and volatility wasn't calculated. * marks an adsorbed species, (g) a gas and (s) a solid. Formulas show which atoms are joined, and no multiple bonds.", "caveat": "In rev-vdW-DF2's tests of this slab with Cl, CO and an adatom, a finer k-mesh than the energies' moved an energy of adsorption by up to 0.01 eV (0.8%), a wider cell (where the site was the same) by 0.007 eV (0.4%), and more held layers by 0.01 eV (0.6%), where the percentages are of those energies' mean size. r²SCAN+rVV10 makes the clean slab a stronger magnet than rev-vdW-DF2 does (0.81 μB an atom against 0.65), and can stand apart on it: counted from CH₄ and H₂, it puts a C atom 0.48 eV higher, against at most 0.13 on the pure metals without spin.", "series": ["Thermal ALD on Ni(111) with (CH3)2NNH2, in which the metal's precursor changes", "Thermal ALD on Ni(111) from Ni(dmap)2, in which the co-reactant changes", "Thermal ALD from Ni(dmap)2 and (CH3)2NNH2, in which the film or its face changes"], "conditions": "Ni(dmap)2 at 10 Pa for 2 s, then (CH3)2NNH2 at 100 Pa for 10 s, each followed by 5 s in vacuum.", "method": {"slab": "The slab was cut from the crystal at rev-vdW-DF2's lattice (a = 3.497 Å), and is 6.1 Å thick, with its lowest 50% of atoms held. It's a magnet in rev-vdW-DF2, with up to 0.7 μB on an atom, and the learned potentials that proposed its structures take no spin.", "dft": "Plane-wave PAW DFT in our DFT code. Each adsorbed fragment and each step was calculated alone on a slab about 11 to 14 Å wide. Learned potentials proposed poses and paths, and rev-vdW-DF2 gave the structures and the adsorbates' harmonic vibrations. r²SCAN+rVV10, optB88-vdW and RPBE are single points on those. optB88-vdW is close kin to rev-vdW-DF2, so their agreement shows little. RPBE has no dispersion, and can leave a molecule unbound on those structures, which acts as a false barrier to its landing, so its kinetics means little for bulky precursors.", "network": "The steps were listed by rule: the loss of each ligand, the scissions of small fragments, chosen transfers of H and of ligands, and the ways to volatile products. A step outside that list may be faster. A metal complex or silane that any of our cycles doses is taken only in the pose in which it lands, even where a step makes it on the face. Some have a form that is lower by 0.2 to about 2 eV, so such a step can be far too slow. A larger ligand breaks down only by the one or two routes that a rough search with the learned potential PET-MAD found easiest, and takes H in one order. That choice matters: for one Ru precursor, adding other cycles' carbon fragments cut the growth 7 to 600 times, and the precursor's own deposition thousands of times.", "rates": "Harmonic transition-state theory, on the adsorbates' own modes less a saddle's lowest, with those under 50 cm⁻¹ raised to that, and ideal gases with their full entropy. There's no tunnelling, and equivalent paths count once. Diffusion and a molecule's landing in its adsorbed state are assumed to have no barrier. An atom joins or leaves a solid, with no barrier, as a bare adatom. On a flat face a lone one usually lies well above the solid, so the last ligand may leave more easily at a real step or island. A metal atom can also do so with one of the face's O, as at a kink, and in a further run with one halogen. Either can give etching, which may or may not be real. Where DFT's layers of a compound film's own elements, or of Al or Zn, gather into islands, atoms also pass straight between those and the solids, which can speed etching as well as growth, though a step's values are a lone adatom's. Other atoms first have to leave theirs.", "simulation": "Our own mean-field rate equations, with 15 sites a nm² and nothing fitted to measurements, ran from the clean face for up to 100 cycles. Residues can go on building up for thousands, so even a growth that isn't marked as still changing may later fall, or stop. By-products never return, one with a metal, Si or B but no C or H leaves no faster than its vapour pressure in that functional allows (where it isn't also a reactant, and the calculated solids and 100 Pa of O2 can make it up; RPBE's is often many powers of ten above the others', and can give false etching), and the face keeps its structure. In a cycle, residues stay on top and block the face, and a solid that their chemical potentials favour is only noted. The precursor was also run by itself, on the steps that all its cycles on this face share, and once more with its metal's carbides, nitrides, oxides and phosphides free to grow and one atomic layer of the film within reach. Any carbon of its own can also become graphite, with no barrier, in a third such run, and in no other. In those three its own O, and its N except on a nitride, are crowded as its other fragments are. No other solid has a surface of its own, so the model can miss the growth of an oxide that ends a real window. The cycles ended sooner only where they repeated exactly, or were very slow to integrate. Any others are marked as still changing if their deposit varied by over 5% plus 0.005 atoms a nm² in the last 30, unless they swing. A swing's mean can depend on the time steps. Bare foreign adatoms that are under 1e-20 a site name no solid, unless the face also holds islands of them, or bare carbon chains.", "crowding": "A fragment's binding weakens as in DFT's layers of it, or of one with the same two or more atoms other than H, and steeply beyond the densest, which a small cell can make too sharp for a large ligand. Any other, and NH3, is raised by the layer's spreading pressure times its van der Waals footprint, and if it's volatile by at most its binding. Any attraction in DFT's layers is left out, unless single atoms gather into islands. A gas with a calculated vapour pressure counts as volatile above 1e-4 Pa, a sharp switch that can itself start or stop the growth. Only this cycle's own layers lend their curves, so another cycle on this face may crowd the same fragment differently. A molecule that may lie on top of the layer takes almost no room, so one that evaporates slowly can pile up past a layer. A metal complex's saddle is raised as its reactants are, and any other by the mean of its two sides. There are no hydrogen bonds between unlike species, so NH3 and H2O are hindered too much. In 5678 of our rev-vdW-DF2 calculations of a fragment or a saddle in a layer of another, made after this rule was chosen, the mean rise was 0.52 eV, and 0.80 eV by this rule, whose mean error was 0.50 eV (77% of the rises' mean size). 40% of those layers were of O, CO, Cl or F, and 75% on pure metals. A full layer can jam, since a step's products need their whole size in it, which can give a false lack of growth. Growth can be very sensitive to those sizes: making one residue 7% smaller cut one cycle's a hundredfold, and giving fragments that differ only in H their own sizes, in place of one, moved some onsets by over 200 K, in several functionals alike. The model also assumes that H crowds only H, that bare metal atoms crowd only each other, that a co-reactant's own O, N, halogen, Si, B, Al or Zn species crowd only each other (but for O beside a halide or oxide precursor), and that all the rest crowd each other. In DFT's layers those groups do crowd each other. The assumption stands in for a real layer's defects and for reactions on top of it, so the groups' amounts can add up to more than a real face holds. One further run has a single group. Where a layer was calculated in two cells, and its lone fragment binds more strongly in the wider one than in the narrower, that gain is left out, as is any smaller repulsion."}, "checks_against_measurements": ["This model missed our pass mark against published processes (70% of each outcome right, and temperatures within 50 K, better than guessing their median and 75% in order). So did an earlier version, whose cases guided its changes. It ran at its own doses, on flat faces, and is fitted to no case, but wasn't built blind to any. Growth counted, self-limited or not, at any temperature that the paper tried, unless one foreign solid stayed favoured. The figures are rev-vdW-DF2's. Its new cases are too few for a pass. Of 6 processes that grew the metal, it grew it in 3, but all of those are just old cases with one more dose. In 6 that grew an oxide or a nitride, it grew no metal, but nothing else either. For 7 precursors, its temperatures of decomposition were a mean 219 K from the published ones (42% of the absolute temperature; +162 K with its sign), or 120 K (23%; +40 K) if their carbon can become graphite, against 85 K for guessing their median. Many of the published ones are only upper bounds, and one is disputed. On the old cases, which are no test of the changes, it grew the metal in 19 of the 24 that did (RPBE in 4, and rev-vdW-DF2 in 2 if every adsorbate crowds every other), and wrongly in 3 of the 11 that didn't. It was off by 78 K (16%; +58 K) in 18 lowest reported temperatures of growth, against 47 K for guessing, and by 267 K (50%; +255 K) in 8 of decomposition, or 126 K (24%; +37 K) with graphite, against 86 K. Temperatures outside 50 to 650 °C count as those ends, and without graphite 9 of the 15 precursors didn't decompose below 650 °C. Most of the processes that grew the metal burn the ligands of Ru, Rh or Ir, and none confirms the model's growth from a chloride, or of a silicide or an aluminide.", "The model also missed our pass mark on published processes for Co, Cu, Ni, Pt, W and four nitrides, with no silicide or aluminide among them. They were listed beforehand, but the model was then changed after runs on closely related cycles, and a few weren't calculated. In rev-vdW-DF2 it grew the metal in 13 of 15 that did (7 if every adsorbate crowds every other, and 4 in RPBE), though two of those were only a Cu precursor's own decomposition. The count stayed at 13 until more of nitrogen's steps were added, which made it 14, but that came after these results had been seen, so the gain is no test. It grew the metal in just 2 of 12 more that had been set aside as poorer tests. It grew a conducting nitride in 2 of 10 that did, and only from 450 °C. Of 28 that gave an oxide, another nitride or nothing, it wrongly grew the conductor in 11 (4 with that crowding), and nothing in 14. With O₂ or O₃ as the only co-reactant, all 12 processes of Co, Cu, Ni and W really gave oxides, but it gave the metal in 7. It was off by a mean 122 K (23% of the absolute temperature; +89 K with its sign) in 11 lowest reported temperatures of growth, most of all on the nitrides, against 79 K for guessing their median. In 11 temperatures of decomposition, many only bounds and none on Cu or Ni, it was off by 264 K (51%; +264 K), or 135 K (26%; +84 K) with graphite, against 66 K. Those figures count as 650 °C the 2 that didn't grow below that, and the 7 that didn't decompose (1 with graphite).", "Against the tabulated enthalpies of 26 whole reactions of 12 precursors (halides, carbonyls and RuO₄), for each molecule of precursor, the mean absolute error was 1.57 eV (47% of the mean size) in rev-vdW-DF2, 1.59 (47%) in r²SCAN+rVV10, 1.94 (57%) in optB88-vdW and 1.76 (52%) in RPBE. Every one was too far uphill in every method, so the methods' spread doesn't show this error. VASP repeated three of them in all but RPBE, and was a further 0.05 to 0.36 eV uphill (2% to 13% of the error). In rev-vdW-DF2, 93 differences between them of over 0.3 eV (5.1 on average) were 15% off, and 95% had the right sign. So rev-vdW-DF2 missed our pass mark (0.5 eV and 15%). For 3 that burn two precursors' ligands, the mean absolute error was 5.53 eV (8.9% of the mean size) in rev-vdW-DF2, 4.46 (7.1%) in r²SCAN+rVV10, 5.67 (9.1%) in optB88-vdW and 4.88 (7.8%) in RPBE. So rev-vdW-DF2 missed our pass mark (the same).", "Against 15 barriers of small molecules on Ru, Rh, Ir and NiAl, derived from measurements (three are those of functionals that match molecular beams, one of them RPBE), the mean absolute error was 0.41 eV (46% of the mean size) in rev-vdW-DF2, 0.50 (55%) in r²SCAN+rVV10, 0.35 (39%) in optB88-vdW and 0.16 (18%) in RPBE. On average rev-vdW-DF2 put the 7 from the gas 0.56 eV (77%) too low, the 5 splittings on the surface 0.29 eV (31%) too low and the 3 recombinations 0.28 eV (22%) too high. In rev-vdW-DF2, 29 differences between them of over 0.2 eV (0.87 on average) were 58% off, and 86% had the right sign. So rev-vdW-DF2 missed our pass mark (0.2 eV and 25%, with differences under 50% off and 85% right in sign). RPBE met it. Trends between faces are barely tested. No measured case had a halogen, a precursor or a large ligand, or was on Mo or a silicide.", "Against 9 binding energies of H, O and small molecules on Ru, Rh and Ir, derived from measurements, the mean absolute error was 0.33 eV (29% of the mean size) in rev-vdW-DF2, 0.49 (43%) in r²SCAN+rVV10, 0.33 (29%) in optB88-vdW and 0.29 (25%) in RPBE. In rev-vdW-DF2, all of them were too strong. RPBE's error is mostly that of NH₃ and two alkanes, which it binds too weakly or not at all. In rev-vdW-DF2, 7 differences between them of over 0.2 eV (0.61 on average) were 25% off, and 100% had the right sign. So rev-vdW-DF2 missed our pass mark (0.2 eV and 25%, with differences under 50% off and 85% right in sign). Trends between faces are barely tested. No measured case had a halogen, a precursor or a large ligand, or was on Mo or a compound."], "this_network": {"fragments": 85, "steps": {"with a saddle": 137, "with no saddle on their lowest proposed path": 2}, "layers": 17}, "how_steps_are_given": "Each functional's list is the reaction energy and the barrier (electronic, in eV), and log10 of the rate constant per second at 200, 300 and 400 °C. All are for the bare face, and count from reactants that lie apart, so crowding changes them. A rate is the constant times each reactant's coverage, and a landing's is for one site at its dose's pressure. The bonds and the prefactor are rev-vdW-DF2's, and the prefactor goes with the electronic barrier at 300 °C. The lists of fastest steps rank only scissions, chosen transfers and desorption, and not additions or most other reverse steps, which may be faster.", "cycle": {"simulation": "rev-vdW-DF2's at 350 °C", "outcome": "self-limited growth, with solid C favoured", "its last cycle's balance for each Ni atom, to two figures, without traces but with side reactions, which an endless supply of gas can make huge": "Ni(dmap)2(g) + 0.5 (CH3)2NNH2(g) → Ni(s) + 1.9 CH3N(CH3)CH2C(CH3)O(g) + 0.091 C2H2(g) + 1.1 HCN(g) + 0.059 CO(g) + 2.7 H2(g)", "route": "One closed route along that cycle's net flows, for one unit of Ni. Others run beside it, so its net reaction needn't be the balance. On balance this route takes up no (CH3)2NNH2.", "net": {"reaction": "Ni(dmap)2(g) → Ni(s) + 2 CH3N(CH3)CH2C(CH3)O(g) + H2(g)", "electronic energy, and free energy at 200, 300 and 400 °C with each gas at 1 bar, in eV": {"rev-vdW-DF2": [1.03, -1.21, -1.61, -2.01], "r²SCAN+rVV10": [1.39, -0.84, -1.24, -1.64], "optB88-vdW": [1.13, -1.11, -1.51, -1.9], "RPBE": [0.17, -2.07, -2.47, -2.86]}, "agreement": "The functionals agree on the sign at 300 °C, where they differ by up to 1.23 eV, or 72% of its mean size.", "by_other_methods": {"about": "Enthalpy at 298 K, partly from measurement. The gases and the solid's free atoms are in each method, in Gaussians, with rev-vdW-DF2's vibrations. The atoms condense by their elements' measured enthalpies of sublimation (CRC Handbook, 2000), and a compound forms from its elements in rev-vdW-DF2. It has no spin–orbit coupling, whose lowering of a heavy atom would put deposition further downhill. No rate or simulation uses it. Against the tabulated enthalpies of 12 reductions of gaseous halides and oxides by H₂, the mean absolute error was 0.46 eV (20% of the mean size) in ωB97M-V, 0.55 (23%) in ωB97M(2) and 0.35 (15%) in CCSD(T). So ωB97M-V missed our pass mark (0.5 eV and 15%). On the 26 reactions by which the slabs' methods were checked, the mean absolute error was 0.72 eV (21% of the mean size) in ωB97M-V, 0.85 (25%) in ωB97M(2) and 0.32 (9.4%) in CCSD(T). On the 3 that burn ligands, the mean absolute error was 1.68 eV (2.7% of the mean size) in ωB97M-V, 1.68 (2.7%) in ωB97M(2) and 0.32 (2.1%) in CCSD(T) (on the 1 that gave a value). No scored case had Rh or Ir. The double hybrid ωB97M(2) can break down on Ni and Co complexes: it gives 4.0 eV for Ni(CO)4 → Ni + 4 CO, over twice CCSD(T)'s 1.9. No scored case had Co.", "enthalpy_at_25_°C_eV": {"CCSD(T)": 1.46, "ωB97M-V": 0.66, "ωB97M(2)": 1.64}}}, "doses": [{"dose": "Ni(dmap)2", "sum": "Ni(dmap)2(g) → Ni(s) + 2 CH3N(CH3)CH2C(CH3)O(g) + H2(g)", "steps": [{"step": "Ni(dmap)2(g) → Ni(dmap)2*", "rev-vdW-DF2": [-2.28, 0.0, 3.7, 3.7, 3.6], "r²SCAN+rVV10": [-2.98, 0.0, 3.7, 3.7, 3.6], "optB88-vdW": [-2.53, 0.0, 3.7, 3.7, 3.6], "RPBE": [0.22, 0.22, -3.9, -3.4, -3.0]}, {"step": "Ni(dmap)2* → Ni(CH3N(CH3)CH2C(CH3)O)(dmap)* + H*", "rev-vdW-DF2": [-0.42, 0.79, 7.4, 8.6, 9.5], "r²SCAN+rVV10": [-0.34, 1.04, 4.7, 6.4, 7.7], "optB88-vdW": [-0.31, 0.86, 6.6, 8.0, 9.0], "RPBE": [0.09, 0.63, 9.1, 10.0, 10.7], "bonds_at_the_saddle": "C–H 1.68 Å", "log10_prefactor": 15.6}, {"step": "Ni(CH3N(CH3)CH2C(CH3)O)(dmap)* → Ni(dmap)* + CH3N(CH3)CH2C(CH3)O*", "note": "Its lowest proposed path had no saddle. Any further barrier is the height of a pose on that path over the lowest one.", "rev-vdW-DF2": [0.13, 0.61, 7.5, 8.7, 9.6], "r²SCAN+rVV10": [0.05, 0.53, 8.3, 9.4, 10.2], "optB88-vdW": [0.16, 0.57, 7.9, 9.0, 9.9], "RPBE": [-0.26, 0.49, 8.8, 9.8, 10.5], "log10_prefactor": 14.1}, {"step": "Ni(dmap)* → Ni(CH3N(CH3)CH2C(CH3)O)* + H*", "rev-vdW-DF2": [0.11, 0.9, 5.8, 7.2, 8.2], "r²SCAN+rVV10": [0.34, 1.04, 4.4, 6.0, 7.2], "optB88-vdW": [0.17, 0.95, 5.3, 6.8, 7.8], "RPBE": [0.05, 0.99, 4.9, 6.4, 7.5], "bonds_at_the_saddle": "C–H 1.62 Å", "log10_prefactor": 15.1}, {"step": "Ni(CH3N(CH3)CH2C(CH3)O)* → Ni* + CH3N(CH3)CH2C(CH3)O*", "rev-vdW-DF2": [0.37, 0.68, 3.7, 4.9, 5.8], "r²SCAN+rVV10": [0.16, 0.35, 7.2, 7.8, 8.2], "optB88-vdW": [0.4, 0.71, 3.4, 4.7, 5.6], "RPBE": [1.12, 1.53, -5.4, -2.6, -0.6], "bonds_at_the_saddle": "Ni–O 2.56 Å", "log10_prefactor": 10.9}, {"step": "CH3N(CH3)CH2C(CH3)O* → CH3N(CH3)CH2C(CH3)O(g)", "times": "2", "rev-vdW-DF2": [1.6, 1.6, 3.7, 6.5, 8.5], "r²SCAN+rVV10": [2.11, 2.11, -1.7, 2.1, 4.8], "optB88-vdW": [1.68, 1.68, 2.9, 5.9, 7.9], "RPBE": [-0.38, 0.0, 13.0, 13.1, 13.1], "log10_prefactor": 20.6}, {"step": "2 H* → H2*, with no saddle by assumption", "note": "Many starts of H2* fell apart as they relaxed on the learned potential PET-MAD, so the simulation lets it split and rejoin with no saddle, beside any path that has one. DFT didn't test that.", "reaction_energy_eV": {"rev-vdW-DF2": 0.82, "r²SCAN+rVV10": 0.85, "optB88-vdW": 0.79, "RPBE": 0.76}}, {"step": "H2* → H2(g)", "rev-vdW-DF2": [0.26, 0.26, 11.8, 12.2, 12.4], "r²SCAN+rVV10": [0.35, 0.35, 10.9, 11.4, 11.7], "optB88-vdW": [0.2, 0.2, 12.5, 12.7, 12.9], "RPBE": [0.0, 0.0, 13.0, 13.1, 13.1], "log10_prefactor": 14.4}, {"step": "Ni* → Ni(s)", "reaction_energy_eV": {"rev-vdW-DF2": -1.17, "r²SCAN+rVV10": -1.26, "optB88-vdW": -1.11, "RPBE": -1.05}}]}]}, "competing_reactions": {"fastest_steps_of_each_reactant_and_ligand": {"Ni(dmap)2*": [{"step": "Ni(dmap)2* → Ni(CH3N(CH3)CH2C(CH3)O)(dmap)* + H*", "values": "as above"}, {"step": "Ni(dmap)2* → Ni(CH3N(CH2)CH2CH(CH3)O)(dmap)* + H*", "rev-vdW-DF2": [-0.37, 0.81, 5.6, 6.8, 7.7], "r²SCAN+rVV10": [-0.42, 0.89, 4.8, 6.2, 7.2], "optB88-vdW": [-0.21, 0.92, 4.5, 5.9, 6.9], "RPBE": [0.2, 1.14, 2.1, 4.0, 5.3], "bonds_at_the_saddle": "C–H 1.53 Å", "log10_prefactor": 14.0}, {"step": "Ni(dmap)2* + H* → Ni(dmap)* + Hdmap*", "note": "Its top is the highest of several saddles.", "rev-vdW-DF2": [0.39, 0.95, 4.1, 5.8, 7.0], "r²SCAN+rVV10": [0.66, 1.14, 2.0, 4.1, 5.5], "optB88-vdW": [0.41, 0.99, 3.7, 5.4, 6.7], "RPBE": [-0.14, 1.03, 3.2, 5.0, 6.3], "bonds_at_the_saddle": "Ni–O 1.96 Å, O–H 1.44 Å", "log10_prefactor": 14.1}, {"step": "Ni(dmap)2* → Ni(dmap)2(g)", "rev-vdW-DF2": [2.28, 2.28, -6.0, -1.9, 1.1], "r²SCAN+rVV10": [2.98, 2.98, -13.4, -7.9, -4.1], "optB88-vdW": [2.53, 2.53, -8.7, -4.0, -0.8], "RPBE": [-0.22, 0.0, 13.0, 13.1, 13.1], "log10_prefactor": 18.2}], "(CH3)2NNH2*": [{"step": "(CH3)2NNH2* → CH3N(CH2)NH2* + H*", "rev-vdW-DF2": [-0.1, 0.77, 6.6, 7.7, 8.6], "r²SCAN+rVV10": [-0.17, 0.9, 5.2, 6.6, 7.6], "optB88-vdW": [-0.01, 0.85, 5.7, 7.0, 8.0], "RPBE": [0.12, 0.79, 6.3, 7.5, 8.4], "bonds_at_the_saddle": "C–H 1.57 Å", "log10_prefactor": 14.5}, {"step": "(CH3)2NNH2* → (CH3)2NNH2(g)", "rev-vdW-DF2": [1.42, 1.42, 3.5, 6.0, 7.6], "r²SCAN+rVV10": [1.64, 1.64, 1.2, 4.0, 6.0], "optB88-vdW": [1.47, 1.47, 3.0, 5.5, 7.3], "RPBE": [0.17, 0.17, 13.0, 13.1, 13.1], "log10_prefactor": 18.4}], "dmap*": [{"step": "dmap* → CH3N(CH3)CH2C(CH3)O* + H*", "rev-vdW-DF2": [0.16, 0.87, 5.5, 6.9, 7.9], "r²SCAN+rVV10": [0.29, 1.0, 4.2, 5.8, 7.0], "optB88-vdW": [0.25, 0.97, 4.5, 6.1, 7.2], "RPBE": [0.39, 1.01, 4.1, 5.7, 6.8], "bonds_at_the_saddle": "C–H 1.50 Å", "log10_prefactor": 14.6}, {"step": "dmap* → CH3N(CH2)CH2CH(CH3)O* + H*", "rev-vdW-DF2": [0.04, 0.88, 5.1, 6.4, 7.4], "r²SCAN+rVV10": [0.11, 0.9, 4.9, 6.3, 7.3], "optB88-vdW": [0.13, 0.99, 3.9, 5.5, 6.6], "RPBE": [0.28, 1.08, 2.9, 4.6, 5.9], "bonds_at_the_saddle": "C–H 1.53 Å", "log10_prefactor": 14.2}]}, "the_precursor_alone": {"about": "One dose and purge of the precursor on the clean face at 400 °C, in rev-vdW-DF2's simulation.", "gases_given_off_less_taken_up_per_nm2": {"CH3N(CH3)CH2C(CH3)O(g)": 92, "H2(g)": 63, "Ni(dmap)2(g)": -48, "HCN(g)": 3.1, "CO(g)": 2.8, "CO2(g)": 0.14, "C2H2(g)": 0.03}, "left_on_each_nm2": {"C2*": 4.7, "C*": 0.093}, "one_of_its_routes": "Ni(dmap)2(g) → Ni(s) + 2 CH3N(CH3)CH2C(CH3)O(g) + H2(g)", "steps": [{"step": "Ni(dmap)2(g) → Ni(dmap)2*", "values": "as above"}, {"step": "Ni(dmap)2* → Ni(CH3N(CH3)CH2C(CH3)O)(dmap)* + H*", "values": "as above"}, {"step": "Ni(CH3N(CH3)CH2C(CH3)O)(dmap)* → Ni(dmap)* + CH3N(CH3)CH2C(CH3)O*", "values": "as above"}, {"step": "Ni(dmap)* → Ni(CH3N(CH3)CH2C(CH3)O)* + H*", "values": "as above"}, {"step": "Ni(CH3N(CH3)CH2C(CH3)O)* → Ni* + CH3N(CH3)CH2C(CH3)O*", "values": "as above"}, {"step": "CH3N(CH3)CH2C(CH3)O* → CH3N(CH3)CH2C(CH3)O(g)", "times": "2", "values": "as above"}, {"step": "2 H* → H2*, with no saddle by assumption", "values": "as above"}, {"step": "H2* → H2(g)", "values": "as above"}, {"step": "Ni* → Ni(s)", "values": "as above"}]}, "by_thermodynamics": {"about": "Each reactant's most favourable overall reaction by itself or with the film, whatever its rate, among the calculated solids and this network's gases, by rev-vdW-DF2's free energy at 300 °C.", "Ni(dmap)2": {"reaction": "Ni(dmap)2(g) → Ni(s) + 3 C(s) + CO2(g) + N2(g) + 6 CH4(g)", "electronic energy, and free energy at 200, 300 and 400 °C with each gas at 1 bar, in eV": {"rev-vdW-DF2": [-3.19, -8.85, -9.89, -10.92], "r²SCAN+rVV10": [-3.03, -8.68, -9.73, -10.75], "optB88-vdW": [-3.25, -8.9, -9.94, -10.97], "RPBE": [-5.11, -10.76, -11.8, -12.83]}, "agreement": "The functionals agree on the sign at 300 °C, where they differ by up to 2.07 eV, or 20% of its mean size."}, "(CH3)2NNH2": {"reaction": "(CH3)2NNH2(g) → N2(g) + 2 CH4(g)", "electronic energy, and free energy at 200, 300 and 400 °C with each gas at 1 bar, in eV": {"rev-vdW-DF2": [-1.71, -3.26, -3.54, -3.81], "r²SCAN+rVV10": [-1.76, -3.32, -3.59, -3.87], "optB88-vdW": [-1.83, -3.38, -3.66, -3.94], "RPBE": [-2.3, -3.86, -4.13, -4.41]}, "agreement": "The functionals agree on the sign at 300 °C, where they differ by up to 0.59 eV, or 16% of its mean size."}}, "decomposition_in_the_gas": {"method": "Single points in Gaussian bases in our DFT code, on PBE0-D3(BJ) structures, for the single steps that a search with the learned potential OrbMol-v2 found likeliest. Saddles have transition-state theory's rates, and bonds that break without one a ceiling, from rejoining at every collision. The rates are for 10 Pa of the vapour in 100 Pa of N2, and are forward ones alone, so less is lost where the products rejoin. Surfaces, chains and routes of several steps aren't counted, and can be far faster. Against 5 measured rates of silanes' and aluminium alkyls' eliminations at high pressure, the rates were off by a mean factor of 18.1 in ωB97M-V, 19.8 in PBE0-D3(BJ) and 86.0 in r²SCAN-D4. As free-energy barriers, in ωB97M-V, 8 differences between them of over 0.2 eV (0.68 on average) were 29% off, and 100% had the right sign. So ωB97M-V missed our pass mark (tenfold, with differences under 50% off and 85% right in sign). No transition metal's rate was checked, nor the slowing at low pressure. These rates aren't in the simulation.", "Ni(dmap)2": {"fastest_at_400_°C": "Ni(dmap)2 → NiH(dmap) + CH3N(CH3)CH2C(CH3)O", "doubts": ["Some of these results are doubtful; see the notes after them."], "log10 of the calculated channels' forward rate per second at 200, 300 and 400 °C": {"ωB97M-V": [-4.7, -1.4, 0.9], "PBE0-D3(BJ)": [-3.3, -0.3, 1.9], "r²SCAN-D4": [-3.3, 0.2, 2.5], "ωB97M(2)": [-8.7, -3.2, 0.1], "CCSD(T)": [-6.8, -1.6, 0.8]}, "notes_on_the_results": {"doubts": ["The total lacks Ni(dmap)2 → Ni(dmap)(CH3) + CH3N(CH3)CH2CHO, which has no rate but may be faster.", "The fastest channel, Ni(dmap)2 → NiH(dmap) + CH3N(CH3)CH2C(CH3)O, needs a change of spin, so its real rate may be lower by many powers of ten.", "ωB97M-V's energy of Ni(dmap)2 → NiH(dmap) + CH3N(CH3)CH2C(CH3)O is 44 kJ/mol below CCSD(T)'s 293 (both electronic), so the main value is unsure.", "The energy of Ni(dmap)2 → NiH(dmap) + CH3N(CH3)CH2C(CH3)O by ωB97M(2) lies 49 kJ/mol outside the other functionals' 243 to 262 (all electronic). Either side may be wrong."]}}, "(CH3)2NNH2": {"fastest_at_400_°C": "(CH3)2NNH2 → N(CH3)2 + NH2", "log10 of a ceiling on the calculated channels' forward rate per second at 200, 300 and 400 °C": {"ωB97M-V": [-9.6, -4.9, -1.7], "PBE0-D3(BJ)": [-8.5, -4.0, -1.1], "r²SCAN-D4": [-6.3, -2.5, 0.1], "ωB97M(2)": [-10.2, -5.3, -2.0], "CCSD(T)": [-9.4, -4.7, -1.6]}}}}, "simulated_growth": {"about": "Simulated every 25 °C. Growth is the metal's atoms a nm² in the last cycle, and counts from 0.15. It's unlimited, as in chemical vapour deposition, if it's over 30 or if a dose of the precursor by itself still deposits over a quarter as much after 200 to 1,900 s of it, on the shared steps, which lack any traps or routes that this cycle's add. That deposit may then still be changing, by tenfold or more. What one reactant deposits otherwise is named at about that share, and etching is a net loss of the metal. Such rates assume an endless supply of gas. Self-limited growth needn't be saturated, since the cycle may clear the residues that stop a reactant by itself. A window is where growth is self-limited, the metal's share of the deposit is within 9 at.% of the film's, the precursor doesn't go on depositing with its residues, and no foreign solid is named. One is named only if it's favoured at the end of every dose (in unlimited growth, of the precursor's), among the elements and the incomplete set of compounds, nearly all binary, that were calculated. The face also has to hold over one atom a nm² of each of its foreign elements, even if only in whole ligands, so a solid may be favoured within a window too. Of several, the one that gains most for each of its atoms is named, though another may be more stable. Where the cycles swing, and no solid passes that test in all of them, one that passes it in over half of them is named. Wherever growth passed those tests as self-limited, up to five cycles were also run with the precursor's dose 100 times as long, and likewise with that of any co-reactant with Al or Zn. The precursor's part of a deposit is its metal, and that co-reactant's is all the rest. Unless that part was then under 4.5 atoms a nm², or under 7.5 times the usual growth, whole runs followed with the dose 10 and 100 times as long, and one that swings gives its mean. A rise from one length to the next is steep if each usual dose's length adds over 0.15 atoms a nm², and over a quarter of the usual growth. Growth doesn't count as self-limited where that part passes 45 atoms a nm² (80 for the precursor on a metal, with a co-reactant of Si or B, or with one of Al or Zn where the precursor alone deposits under 0.15) with or after a steep rise, even if it then levels off. Where the hundredfold dose gave under 45, but over 13.5 and over 22.5 times the usual growth, a dose 1,000 times as long was run too, which counts only if its own rise is steep. All those runs start from the clean face, which a longer dose can poison sooner, so a rise can be missed. The amounts are given up to 400 °C, and not for the further runs. All four functionals put every checked deposition from a halide, a carbonyl or RuO4 too far uphill, by about half of its enthalpy's mean size, so a lack of growth, or etching, may be false even where they agree.", "doubt": "With no Hubbard U, rev-vdW-DF2 forms NiO from its elements with a static energy of -1.50 eV, 40% less in size than r²SCAN+rVV10's -2.51, so it may miss an oxide. The precursor's carbon has no sink in the model's main runs, so any that stays shuts the face, and limits the growth by assumption. A lack of deposition by the precursor alone, or a window's upper end, is therefore no sign that it's stable. In the other limit, if its carbon can also become graphite with no barrier, which may be too easy, the precursor alone first goes on depositing at 150 °C in rev-vdW-DF2. Only bare C atoms and chains become graphite, so any other fragments can jam the face, and delay that by over 100 K. Growth counts as self-limited at 325 to 350 °C in optB88-vdW, though it's unlimited at a lower temperature. Only thresholds tell the two apart, so it may still rise in step with the dose.", "rev-vdW-DF2": {"outcomes": {"50 to 150 °C": "no growth of Ni, with solid C favoured", "175 to 250 °C": "no growth of Ni, with solid C favoured; the precursor by itself deposits more if its residues can form Ni3C (which is unstable to its elements at 300 °C, and so stands for an impure film)", "275 to 300 °C": "self-limited growth, with solid C favoured; the precursor by itself deposits more if its residues can form Ni3C (which is unstable to its elements at 300 °C, and so stands for an impure film)", "325 to 475 °C": "self-limited growth, with solid C favoured", "575 to 650 °C": "unlimited growth, with solid C favoured; the precursor by itself deposits more if its residues can form Ni3C (which is unstable to its elements at 300 °C, and so stands for an impure film)"}, "°C": [100, 150, 200, 250, 300, 350, 400], "Ni in a cycle": [0, 0, 0, 0, 1.6, 5.2, 12], "Ni from the precursor alone, with no sink for its carbon": [0, 0, 0, 0.0098, 0.024, 0.048, 0.12], "the same if its residues can form solids": [0, 0, 0.37, 0.51, 0.67, 0.75, 0.88], "Ni from the precursor alone, if its residues can form solids, and its carbon graphite, with no barrier": [0, 0.19, 0.34, 0.46, 0.6, 0.7, 0.84], "where_the_layer_swings_from_cycle_to_cycle_so_that_the_last_ones'_mean_is_given": "250 °C", "C left in broken ligands by its first dose": [11, 11, 11, 9.6, 7.8, 8.6, 9.5], "at_250_°C_where_the_cycles_give_no_growth": {"left_on_each_nm2": {"N*": 4.5, "CHC*": 3.1, "C2*": 1.3, "CH3N(C)CHC*": 0.25}}}, "r²SCAN+rVV10": {"outcomes": {"50 to 500 °C": "no growth of Ni, with solid C favoured", "525 °C": "self-limited growth, with solid C favoured", "550 to 625 °C": "no growth of Ni, with solid C favoured", "650 °C": "unlimited growth, with solid C favoured"}, "°C": [100, 150, 200, 250, 300, 350, 400], "Ni in a cycle": [0, 0, 0, 0, 0.0067, 0.028, 0.074], "Ni from the precursor alone, with no sink for its carbon": [0, 0, 0, 0, 0, 0, 0], "Ni from the precursor alone, if its residues can form solids, and its carbon graphite, with no barrier": [0.021, 0.028, 1.9, 11, 120, 1100, 7400], "C left in broken ligands by its first dose": [11, 12, 11, 9.3, 9.0, 9.1, 9.5], "at_400_°C_where_the_cycles_give_no_growth": {"left_on_each_nm2": {"C2*": 4.7, "N*": 0.2}, "most_limiting_step": "dmap* → CH3N(CH3)CH2C(CH3)O* + H*, in the dose and purge of Ni(dmap)2. Its barrier on the bare face is 1.00 eV. Made ten times faster both ways, it raises the growth a few cycles later from 0.074 to 0.19, the most of 34 tried that pile up no residue. Over the last 20 of 200 more cycles the mean growth is 0.19 with that haste, and 0.074 without."}}, "optB88-vdW": {"outcomes": {"50 to 150 °C": "no growth of Ni, with solid C favoured", "175 to 200 °C": "no growth of Ni, with solid C favoured; the precursor by itself deposits more if its residues can form Ni3C (which is unstable to its elements at 300 °C, and so stands for an impure film)", "225 to 275 °C": "unlimited growth, with solid C favoured; the precursor by itself deposits more if its residues can form Ni3C (which is unstable to its elements at 300 °C, and so stands for an impure film)", "300 °C": "growth, with solid C favoured; the deposit rises steeply with a longer dose of Ni(dmap)2, to several layers; the precursor by itself deposits more if its residues can form Ni3C (which is unstable to its elements at 300 °C, and so stands for an impure film)", "325 to 350 °C": "self-limited growth, with solid C favoured", "375 to 650 °C": "unlimited growth, with solid C favoured"}, "°C": [100, 150, 200, 250, 300, 350, 400], "Ni in a cycle": [0, 0, 0.015, 0.18, 7.8, 28, 43], "Ni from the precursor alone, with no sink for its carbon": [0.024, 0, 0.021, 0.27, 0.66, 3.6, 12], "the same if its residues can form solids": [0.024, 0, 0.84, 2.0, 3.5, 4.1, 4.4], "Ni from the precursor alone, if its residues can form solids, and its carbon graphite, with no barrier": [0.024, 0.25, 0.8, 1.8, 2.9, 3.6, 4.0], "atoms a nm² in a cycle with longer doses of Ni(dmap)2": {"300 °C": {"times as long": [1, 10, 100], "Ni": [7.8, 27, 140]}, "325 °C": {"times as long": [1, 10, 100], "Ni": [16, 51, 270]}, "350 °C": {"times as long": [1, 10, 100], "Ni": [28, 72, 460]}}, "still_changing_in_the_last_cycle": "225 °C", "C left in broken ligands by its first dose": [11, 11, 11, 10, 7.4, 8.9, 9.4], "at_200_°C_where_the_cycles_give_no_growth": {"left_on_each_nm2": {"N*": 5.6, "CH3N(C)CHC*": 4.0, "O*": 0.29, "CHC*": 0.27}, "most_limiting_step": "Ni(dmap)2* → Ni(CH3N(CH3)CH2C(CH3)O)(dmap)* + H*, in the dose and purge of Ni(dmap)2. Its barrier on the bare face is 0.86 eV. Made ten times faster both ways, it raises the growth a few cycles later from 0.015 to 0.18, the most of 4 tried that pile up no residue. Over the last 20 of 200 more cycles the mean growth is 0.12 with that haste, and 0.014 without."}}, "RPBE": {"outcomes": {"50 to 650 °C": "no growth of Ni"}, "°C": [100, 150, 200, 250, 300, 350, 400], "Ni in a cycle": [0, 0, 0, 0, 0, 0, 0], "Ni from the precursor alone, with no sink for its carbon": [0, 0, 0, 0, 0, 0, 0], "Ni from the precursor alone, if its residues can form solids, and its carbon graphite, with no barrier": [0, 0, 0, 0, 0, 0, 0], "C left in broken ligands by its first dose": [0, 0, 0, 0, 0, 0, 0], "at_400_°C_where_the_cycles_give_no_growth": {"left_on_each_nm2": {}, "most_limiting_step": "Ni(dmap)2* → Ni(CH3N(CH3)CH2C(CH3)O)(dmap)* + H*, in the dose and purge of Ni(dmap)2. Its barrier on the bare face is 0.63 eV. Made ten times faster both ways, it raises the growth a few cycles later from 0.0001 to 0.00098, the most of 24 tried that pile up no residue. Over the last 20 of 200 more cycles the mean growth is 0.00098 with that haste, and 0.0001 without."}}, "rev-vdW-DF2, if every adsorbate crowds every other": {"50 to 175 °C": "no growth of Ni, with solid C favoured", "200 to 275 °C": "no growth of Ni, with solid C favoured; the precursor by itself deposits more if its residues can form Ni3C (which is unstable to its elements at 300 °C, and so stands for an impure film)", "300 °C": "unlimited growth, with solid C favoured; the precursor by itself deposits more if its residues can form Ni3C (which is unstable to its elements at 300 °C, and so stands for an impure film)", "325 to 425 °C": "self-limited growth, with solid C favoured; the precursor by itself deposits more if its residues can form Ni3C (which is unstable to its elements at 300 °C, and so stands for an impure film)", "450 to 650 °C": "unlimited growth, with solid C favoured; the precursor by itself deposits more if its residues can form Ni3C (which is unstable to its elements at 300 °C, and so stands for an impure film)"}}, "one_simulated_cycle": {"about": "Cycle 10 of rev-vdW-DF2's simulation at 350 °C, on each nm². Only the largest amounts are given.", "doses": [{"dose": "Ni(dmap)2", "gases_given_off_less_taken_up": {"CH3N(CH3)CH2C(CH3)O(g)": 10, "H2(g)": 6.5, "Ni(dmap)2(g)": -5.2, "HCN(g)": 0.57, "CO(g)": 0.29, "C2H2(g)": 0.0085}, "left_after_its_purge": {"C2*": 4.5, "CHC*": 0.19, "C*": 0.067}}, {"dose": "(CH3)2NNH2", "gases_given_off_less_taken_up": {"H2(g)": 7.5, "HCN(g)": 4.9, "(CH3)2NNH2(g)": -2.6, "C2H2(g)": 0.46, "CO(g)": 0.012}, "left_after_its_purge": {"C2*": 4.2, "CN*": 0.14, "N*": 0.12, "C*": 0.076}}]}, "simulated_window_up_to_400_°C": {"rev-vdW-DF2": "none", "r²SCAN+rVV10": "none", "optB88-vdW": "none", "RPBE": "none", "agreement": "No functional has one.", "rev-vdW-DF2, if every adsorbate crowds every other": "none", "self-limited growth, without the window's other conditions": {"rev-vdW-DF2": "275 to 400 °C", "r²SCAN+rVV10": "none", "optB88-vdW": "325 to 350 °C", "RPBE": "none"}}}